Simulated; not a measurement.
{"step": "cyclo[CH(SiI)CHCHCHCH]* → (Cp)* + SiI*", "abbreviations": {"Cp": "cyclopentadienyl, C5H5"}, "face": "IrSi(011)", "about": "Part of a network of reactions for the thermal atomic layer deposition of IrSi on itself. The slab was cut from the crystal at rev-vdW-DF2's lattice (a = 5.556, b = 3.295, c = 6.265 Å), and is 7.4 Å thick, with its lowest 50% of atoms held and Si outermost. In rev-vdW-DF2 it had the lowest surface energy, by only 1 to 3%, of 38 endings of 9 low-index faces that aren't polar, each in its smallest cell, at chemical potentials midway between those of the film's equilibria with its two neighbouring solids. In rev-vdW-DF2's tests of this slab with Cl, CO and an adatom, a finer k-mesh than the energies' moved an energy of adsorption by up to 0.03 eV (1.6%), and more held layers by 0.07 eV (4.1%), where the percentages are of those energies' mean size.", "method": "Plane-wave PAW DFT in our DFT code. rev-vdW-DF2 made the structures and vibrations, from starts that learned potentials proposed, and r²SCAN+rVV10, optB88-vdW and RPBE are single points on those structures. optB88-vdW is close kin to rev-vdW-DF2, so their agreement shows little, and RPBE has no dispersion, so it binds large fragments too weakly. A star marks what is adsorbed. Each fragment is alone in its cell on a clean face, where a film that grows is crowded and rough. Energies are electronic, with no zero-point energy unless they say so. The slab is Ir48Si48, with its lowest 48 atoms held, in a cell of 1.57 nm² by 25 Å, with a dipole correction. Its k-mesh is 2×2 shifted for structures and 2×2 shifted for energies, which are extrapolated from a Gaussian smearing of 0.2 eV. Each energy had a search for lower electronic states. rev-vdW-DF2's also tested for a magnet, and the other methods have spin only where it found one. Wavenumbers are with the slab held still, so by the reduced mass the stretch of a bond to one of its atoms is too low, by up to about half where that atom is much the lighter. Reactants and products are each at their lowest found, and apart, from runs that aren't among those timed here. Atoms count as bonded within 1.22 times the sum of their covalent radii plus 0.1 Å, and hollows of different stacking aren't told apart.", "search": "The learned potential PET-MAD began 18 scans and 40 guesses with the bonds half made, and refined the lowest, which it also tried at 24 other places. Another learned potential climbed from 32 copies of the lowest tops. DFT tried 2 of the lowest paths, and a lower one may exist. Moves between sites and conformers are taken to be faster than the step. One calculator jumped between all these structures, which is the likely cause of any warning on its trajectory's energy.", "known_errors": ["Against 15 barriers of small molecules on Ru, Rh, Ir and NiAl, derived from measurements (three are those of functionals that match molecular beams, one of them RPBE), the mean absolute error was 0.41 eV (46% of the mean size) in rev-vdW-DF2, 0.50 (55%) in r²SCAN+rVV10, 0.35 (39%) in optB88-vdW and 0.16 (18%) in RPBE. On average rev-vdW-DF2 put the 7 from the gas 0.56 eV (77%) too low, the 5 splittings on the surface 0.29 eV (31%) too low and the 3 recombinations 0.28 eV (22%) too high. In rev-vdW-DF2, 29 differences between them of over 0.2 eV (0.87 on average) were 58% off, and 86% had the right sign. So rev-vdW-DF2 missed our pass mark (0.2 eV and 25%, with differences under 50% off and 85% right in sign). RPBE met it. Trends between faces are barely tested. No measured case had a halogen, a precursor or a large ligand, or was on Mo or a silicide.", "A random 162 steps were searched again on PET-MAD alone, about three times as hard and from another seed. In rev-vdW-DF2 its top was over 0.1 eV lower (about 14% of a typical barrier) in 24, and that much higher in 11. Only 10 of the lower ones were converged saddles that lead to the products, and those were at most 0.5 eV lower.", "As a test of the program alone, VASP made r²SCAN+rVV10 single points on the same structures for 1099 steps of smaller fragments without spin. Its barriers differed from our DFT code's by a mean 0.004 eV (0.6% of their mean size), and by at most 0.03."], "outcome": "On the lowest proposed path DFT found no saddle, and its start relaxed straight to the products. The top is no stationary point: DFT relaxed it with its reacting coordinates held where PET-MAD's path was highest, and with springs on any other bond within the adsorbate that was about to part.", "top_above_the_reactants_eV": {"r²SCAN+rVV10": 0.53, "RPBE": 0.17}, "reaction_energy_eV": {"rev-vdW-DF2": 0.46, "r²SCAN+rVV10": 0.63, "optB88-vdW": 0.28, "RPBE": 0.13, "range": "0.50 eV, 133% of their mean size (0.35 eV without RPBE)", "signs": "agree"}, "rates": {"about": "By transition-state theory, at kT/h over the highest in free energy of the top and the two sides, with no tunnelling, diffusion or count of equivalent paths. Where two fragments meet, a constant is per site, and is to be multiplied by both coverages. The adsorbate's atoms vibrate harmonically on a rigid slab, with imaginary modes and those under 50 cm⁻¹ raised to that, which understates the entropy of what is loosely bound.", "°C": [200, 300, 400], "forward": {"rev-vdW-DF2_zero_point_change_to_the_top_eV": -0.06, "rev-vdW-DF2_prefactor_over_the_top_at_300_°C_per_s": "1.8e+13", "log10_rate_constant_per_s": {"rev-vdW-DF2": [9.4, 10.1, 10.6], "r²SCAN+rVV10": [7.8, 9.1, 9.8], "optB88-vdW": [9.4, 10.1, 10.7], "RPBE": [12.1, 12.4, 12.6], "range": [4.3, 3.3, 2.8], "range_without_RPBE": [1.6, 1.0, 0.9]}}, "backward": {"rev-vdW-DF2_zero_point_change_to_the_top_eV": -0.01, "rev-vdW-DF2_prefactor_over_the_top_at_300_°C_per_s": "1.7e+12", "log10_rate_constant_per_s": {"rev-vdW-DF2": [12.8, 12.7, 12.6], "r²SCAN+rVV10": [13.0, 13.1, 13.1], "optB88-vdW": [10.9, 11.1, 11.3], "RPBE": [11.9, 12.0, 12.0], "range": [2.1, 2.0, 1.8], "range_without_RPBE": [2.1, 2.0, 1.8]}}}, "in_rev-vdW-DF2": {"apart": {"cyclo[CH(SiI)CHCHCHCH]*": "I to 1 Si; Si to 2 Ir; C to 1 Ir (×3); C to 1 Si", "(Cp)*": "C to 1 Ir; C to 1 Si (×2)", "SiI*": "Si to 2 Ir; I to 1 Si"}, "along_the_path": {"top": {"eV_against_the_top_on_the_structures_mesh": 0.0, "parting_Si2–C3_Å": 2.34, "bonded": "I to 1 Si; Si to 3 Ir and 2 Si; C to 1 Si (×2); C to 1 Ir"}, "after": {"eV_against_the_top_on_the_structures_mesh": -0.14, "parting_Si2–C3_Å": 2.87, "bonded": "I to 1 Si; Si to 3 Ir and 2 Si; C to 1 Si (×2); C to 1 Ir"}}, "at_the_top": {"bonds_to_the_slab_Å": {"I1–Si(s)": [2.65], "Si2–Ir(s)": [2.34, 2.5, 2.64], "Si2–Si(s)": [2.66, 2.86], "C7–Si(s)": [2.01], "C9–Ir(s)": [2.24], "C11–Si(s)": [1.92]}, "own_bonds_Å": {"I1–Si2": 3.0, "Si2–C3": 2.34, "C3–C5": 1.39, "C5–C7": 1.44, "C7–C9": 1.53, "C3–C11": 1.51, "C9–C11": 1.54}, "bader_charge_e": -0.55, "bader_charges_e": {"I1": -0.39, "Si2": 0.91, "C3": -0.19, "C5": -0.02, "C7": -0.47, "C9": -0.1, "C11": -0.58}, "work_function_eV": {"clean": 4.95, "with_it": 4.47}, "d_band_centre_of_the_bonded_atoms_when_clean_eV": -2.13, "largest_move_of_a_slab_atom_Å": 0.25, "wavenumbers_cm-1": "13 34 46 107 130 175 196 238 272 328 342 380 593 632 705 749 804 808 842 893 895 915 972 993 1022 1059 1168 1203 1239 1325 1423 2979 3001 3015 3069 3088", "structure_Å": "I1 0.00 0.00 2.73; Si2 -2.20 0.75 0.84; C3 -3.74 1.18 2.55; H4 -2.93 1.49 3.23; C5 -4.37 -0.05 2.66; H6 -3.93 -0.93 3.14; C7 -5.62 -0.08 1.95; H8 -6.44 -0.68 2.37; C9 -5.94 1.36 1.53; H10 -6.89 1.76 1.88; C11 -4.68 2.17 1.91; H12 -4.87 3.06 2.53; Si(s) 0.54 -0.33 0.16; Si(s) -1.21 0.74 -1.64; Ir(s) -3.63 0.36 -0.97; Ir(s) -1.52 -1.40 -0.53; Ir(s) -1.89 2.83 -0.52; Si(s) -4.22 2.63 0.10; Si(s) -5.48 -0.82 0.10; Ir(s) -6.25 1.36 -0.69"}}, "notes": ["Another path has a saddle in rev-vdW-DF2, at +0.57 eV from this top.", "Past the top further bonds part, to give (Cp)* + I* + Si*, so the path doesn't end at the equation's products, and any backward rate follows only from detailed balance.", "In rev-vdW-DF2, r²SCAN+rVV10 the top lies below the reactants or the products, so the barrier is only the rise to the higher of those."], "run_times": ["a search for a fragment's poses with the learned potential PET-MAD (108 atoms): 697 s on 16 vCPUs (Intel Xeon).", "a search for a step's saddles with the learned potential PET-MAD (108 atoms): 1,100 s on 16 vCPUs (Intel Xeon).", "rev-vdW-DF2 search for a saddle and its ends in our DFT code, with the learned potential PET-MAD choosing the steps (108 atoms): 3,618 s on 16 vCPUs (Intel Xeon).", "rev-vdW-DF2 relaxation of a slab in our DFT code (96 atoms): 55 s on 16 vCPUs (AMD EPYC).", "rev-vdW-DF2 single point on a slab in our DFT code, with a search for lower electronic states, 3 runs (96 to 108 atoms): 29 to 398 s each on 16 vCPUs (AMD EPYC).", "r²SCAN+rVV10 single point on a slab in our DFT code, with a search for lower electronic states, 2 runs (96 to 108 atoms): 116 to 184 s each on 16 vCPUs (AMD EPYC).", "optB88-vdW single point on a slab in our DFT code, with a search for lower electronic states, 2 runs (96 to 108 atoms): 31 to 78 s each on 16 vCPUs (AMD EPYC, Intel Xeon).", "RPBE single point on a slab in our DFT code, with a search for lower electronic states, 2 runs (96 to 108 atoms): 21 to 31 s each on 16 vCPUs (AMD EPYC).", "searches for saddles and their ends with a learned potential, and not DFT (108 atoms): 20 s on one shared H100.", "rev-vdW-DF2 force constants of an adsorbate by finite differences in our DFT code, 2 runs (108 atoms): 1,035 to 1,765 s each on 16 vCPUs (AMD EPYC, Intel Xeon)."]}